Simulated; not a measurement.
{"formula": "BaO", "space_group": "Pm-3n", "property": "relaxed structure and formation energy", "method": {"name": "r²SCAN+rVV10", "program": "dft"}, "notes": ["A learned potential took the relaxation's first steps, and DFT finished it. No distortion of lower symmetry was looked for, except any that an order of spins or orbitals brings, so the crystal may be unstable against one.", "The hull is built from a list of measured and predicted phases of these elements, in the same method. Most of those were relaxed by a learned potential and then loosely by DFT, which in a few left the potential's cell as it was.", "The formation energy is relative to bcc Ba and O₂ molecules."], "caution": "Some of these results are doubtful; see the notes after them.", "structure": {"cell": {"a": 7.282}, "sites": [["Ba", "6c", 0.25, 0, 0.5], ["O", "6d", 0.25, 0.5, 0]], "relaxed_in": "r²SCAN+rVV10", "before_relaxation": {"source": "a calculated one from the Alexandria database", "space_group": "Pm-3n", "cell": {"a": 7.394}, "sites": [["Ba", "6c", 0.25, 0, 0.5], ["O", "6d", 0.25, 0.5, 0]]}}, "values": {"formation_energy_eV_per_atom": -2.604, "energy_above_hull_meV_per_atom": 227, "cohesive_energy_eV_per_atom": 5.14, "band_gap_eV": 0.94, "gap_is_direct": true, "least_direct_gap_eV": 0.94, "density_g_per_cm3": 3.96, "volume_Å3_per_atom": 32.18, "magnetic_order": "none", "dimensions_of_bonding": 3, "is_polar": false, "nearest_neighbours_Å": {"Ba–O": 2.57}, "neighbours": {"Ba": "4 O at 2.57 Å [BaO₄ tetrahedron, angles 90 to 120°]", "O": "4 Ba at 2.57 Å"}, "shortest_distances_of_other_pairs_Å": {"Ba–Ba": 3.64}, "lowest_mixture_of_other_formulas": [{"formula": "Ba4O3", "space_group": "R-3m", "share_of_atoms": 0.7, "formation_energy_eV_per_atom": -2.382, "structure_is_from": "Alexandria"}, {"formula": "BaO2", "space_group": "I4/mmm", "share_of_atoms": 0.3, "formation_energy_eV_per_atom": -2.167, "structure_is_from": "the Materials Project"}], "energy_above_that_mixture_meV_per_atom": -287}, "measured": ["Measured on BaO (phase not stated): band gap 3.8 eV (123 to 303 K).", "Measured on BaO (cubic, Fm-3m): band gap 3.8 eV (300 K).", "Measured on BaO (Fm-3m): cohesive energy 5.09 eV per atom.", "Measured on BaO (Fm-3m): cohesive energy 983 kJ/mol (298 K, standard enthalpy of atomisation).", "Measured on BaO (Fm-3m): cohesive energy 241 kcal/mol (298 K).", "Measured on BaO (halite type, Fm-3m): density 6.02 g/cm³.", "Measured on BaO (rock salt, Fm-3m): density 6.001 g/cm³ (296 K, X-ray density).", "Measured on BaO (halite, Fm-3m): density 6.09 g/cm³ (calculated from molar volume).", "Measured on BaO (Fm-3m): formation enthalpy -548 kJ/mol (quoted experimental value).", "Measured on BaO (Fm-3m): formation enthalpy -553.5 kJ/mol, or -2.868 eV/atom.", "Measured on BaO (cubic, Fm-3m): formation enthalpy -548.1 kJ/mol, or -2.84 eV/atom (298 K).", "Measured on BaO (NaCl type, Fm-3m): smallest direct gap 3.98 eV (single crystal, 2 K, direct gap at X point)."], "notes_on_the_results": {"notes": ["Through its 4 O, Ba shares edges with 2 Ba, and corners with 8 Ba (Ba–O–Ba 120°).", "The crystal lies 227 meV per atom above another structure of this formula, a measured one (COD 9008599) in space group Fm-3m. That structure has a formation energy of −2.831 eV per atom and 21.0 Å³ per atom, and is listed with 2 atoms in its primitive cell. On its own mesh of k-points, that structure's gap is 2.3 eV in r²SCAN+rVV10.", "No moments survive from a start with parallel spins.", "The band gap is direct, at Γ.", "At its size, the gap in r²SCAN+rVV10 is typically 20 to 40% too narrow, by our tests, and can be under half the real one."], "on_the_method": {"known_error": "On compounds with a large volume per atom in our tests, it missed measured formation enthalpies by 0.06 eV per atom and volumes by 1.7% on average. Its competing phases and elements may have used any of our builds. Put on one zero, their energies agreed within 0.13 meV per atom in nine of ten, but about one magnetic run in fifty ended in another state."}}, "run_times": {"relaxation_and_ground_state": ["The learned potential PET-MAD, first guess at the structure, which DFT may not use (12 atoms): 14 s on 4 vCPUs (AMD EPYC).", "r²SCAN+rVV10 single point, 2 runs (12 atoms): 11 s (5×5×5 k-mesh) and 17 s (32 k-points, spin-polarised) on 4 vCPUs (Intel Xeon).", "r²SCAN+rVV10 relaxation (12 atoms, 54 k-points, 4 steps): 17 s on 4 vCPUs (Intel Xeon).", "r²SCAN+rVV10 single point with band energies, 2 runs (12 atoms, 54 k-points, bands at 36 k-points): 6 to 9 s each on 16 vCPUs.", "r²SCAN+rVV10 single point with band energies (12 atoms, 54 k-points, bands at 2 k-points): 14 s on 4 vCPUs (Intel Xeon).", "Together these used 8.9 vCPU-minutes."]}}